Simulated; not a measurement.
{"formula": "Ba2PtAuZn6", "space_group": "Fm-3m", "property": "plasma frequency and Fermi velocity", "method": {"name": "r²SCAN", "program": "The DFT code and BoltzTraP2 26.3.1", "known_error": "In our tests on 28 metals, its plasma frequencies missed the measured ones by 13% in the median and were mostly too high, most of all in the magnets Fe and FeSn, at 1.7 and 2.6 times the measured."}, "notes": ["BoltzTraP2 interpolated the bands from 1330 irreducible k-points. The sums over the Fermi surface are at 300 K, without spin–orbit coupling. The plasma frequency is Drude's, unscreened. All electrons are taken to have one mean free path λ, which isn't calculated. Correlations that make electrons heavier are left out.", "These are the figures of the magnetic order that is given, and can change much with that order."], "caution": "The crystal's structure or ground state is in some doubt; see the notes after the results.", "structure": {"cell": {"a": 9.839}, "sites": [["Ba", "8c", 0.25, 0.25, 0.25], ["Pt", "4a", 0, 0, 0], ["Au", "4b", 0.5, 0.5, 0.5], ["Zn", "24e", 0.2472, 0, 0]], "relaxed_in": "r²SCAN", "starting_structure": "a calculated one from the Alexandria database"}, "values": {"plasma_frequency_eV": 3.31, "rms_fermi_velocity_1e5_m_per_s": 4.32, "resistivity_times_mean_free_path_1e-16_ohm_m2": 22.1, "spin_polarisation_of_current_percent": 22}, "ground_state": {"method": "r²SCAN", "program": "dft", "energy_above_hull_meV_per_atom": 94, "magnetic_order": "ferromagnetic", "kind_of_order_is_decided_in_this_method": false}, "notes_on_the_results": {"notes": ["The mean plasma frequency is 2.58 eV for the majority spin and 2.07 eV for the minority spin, which add in squares. In these sums the two spins have 0.35 and 0.18 states per eV and atom, with root-mean-square velocities of 4.16 and 4.61 × 10⁵ m/s. With one relaxation time, the current's spin polarisation is 22%, in favour of the majority spin.", "The remaining notes are on the crystal's structure and ground state.", "The magnetic order is undecided, since the lowest states are too close to rank with confidence. DFT often gives a metal weak moments that the real one lacks, so this one's may not be real."]}, "run_times": {"this_property": ["r²SCAN single point with band energies (10 atoms, 7×7×7 k-mesh, bands at 20 k-points, spin-polarised): 51 s on 4 vCPUs (Intel Xeon).", "r²SCAN single point with band energies, 11 runs (10 atoms, 7×7×7 k-mesh, spin-polarised): from 9 s (bands at 45 k-points) to 76 s (bands at 320 k-points) on 16 vCPUs, summing to 7.0 min.", "BoltzTraP2, band interpolation and Boltzmann transport, 6 runs (10 atoms): from 11 s (7 bands, 20 irreducible k-points) to 62 s (9 bands, 1,330 irreducible k-points) on 4 vCPUs (AMD EPYC), summing to 2.4 min.", "Together these used 2.1 vCPU-hours."]}}